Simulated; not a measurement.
{"material": "amorphous SiO₂/largely crystalline HfO₂ with an oxide layer of 50% Lu and 50% Mo", "family": "dipole layers between amorphous silica and largely crystalline hafnia", "design": {"dopant": "Lu", "codopant": "Mo", "share": 50}, "added_cations_1e14_per_cm2": {"Lu": 3.63, "Mo": 3.63}, "method": "Learned potentials made this structure. NEP89 quenched the two films, and PET-MAD relaxed them, and then, with every mass set to 25 u, melted the middle of the stack at 5000 K, held it at 3200 K for 4.5 ps, cooled it to 1400 K in 9 ps and then to 100 K, and relaxed it. r²SCAN at 500 eV (PAW, Γ point, dipole correction) then relaxed it for up to 12 steps, towards 0.12 eV/Å. Atoms tagged 0 stayed where the potentials put them, and those tagged 2 moved as one body. The undoped stacks' and crystalline oxides' values were calculated beforehand in the DFT code, with the same PAW files. A threshold shift is the vacuum step of a blank, which is the same stack with a layer of HfO₂, less this stack's.", "check_against_measurements": "This method missed its check: for six elements, differences between mean shifts were 0.32 V off, where 0.25 was allowed and predicting no change gives 0.44. That supports a large change's direction, and not its size. The other quantities are unchecked. No measured shift was compared for Lu. No measured shift was compared for Mo.", "limits": "There is no silicon channel, gate metal or fixed charge, and the layer was put at the interface by hand. The potentials have no explicit long-range electrostatics. PET-MAD's energies favour large dipoles more than r²SCAN's do, so it probably exaggerates differences between layers. The slab's free faces can set its gap. The melt's height is fixed by an assumed volume for each oxide, which the added thickness mostly repeats.", "note": "This is one small glass. Its step scatters from glass to glass by 0.6 to 1.2 V, depending on the layer, so only the mean of many is a prediction. A state's shares are as the DFT code divides it among the atoms, and another division would give other shares.", "zero_of_the_shifts": "The blank only adds HfO₂ to HfO₂, which should shift nothing, yet its vacuum step lies 0.26 ± 0.05 V from that of the stack with no layer, for an unknown cause. So the zero of these shifts is unsure by about that much, and those from the blank were mostly more negative than the measured ones. This layer's mean shift is negative from the blank and positive from the stack with no layer, so the calculation doesn't show which way it moves a threshold.", "threshold_shift_of_all_cells_V": {"mean": -0.122, "standard_error": 0.081, "cells": 127, "mean_from_the_stack_with_no_layer": 0.147}, "r2SCAN": {"vacuum_step_hafnia_less_silica_eV": -0.879, "slab_gap_eV": 1.439, "highest_filled_state_shares": {"O": 0.95, "Si": 0.0, "Hf": 0.05, "Lu": 0.0, "Mo": 0.0}, "lowest_empty_state_shares": {"O": 0.38, "Si": 0.01, "Hf": 0.0, "Lu": 0.0, "Mo": 0.6}, "threshold_shift_V": -1.506, "largest_force_left_eV_per_angstrom": 0.102, "dopants": {"Lu": {"effective_coordination_number": 4.37, "oxygen_bond_angstrom": 2.147, "share_of_its_oxygens_on_Si": 0.68, "share_of_its_oxygens_on_Hf": 0.16}, "Mo": {"effective_coordination_number": 3.93, "oxygen_bond_angstrom": 1.776, "share_of_its_oxygens_on_Si": 0.27, "share_of_its_oxygens_on_Hf": 0.2}}, "Si_O_Si_bridges": 40, "oxygens_on_one_Si": 16, "O_O_bonds": 0}, "structure_from_the_learned_potentials": {"cell_angstrom": [10.5, 10.5, 30.0], "elements": "O Si Si Si O O O Si O O O Si Si O Si O Si Si Si O Si O O Si O O O Si Si O O O O O Si O O Si O O Si O O O O Si O O Si O O O O Si O Si O O O Si Si O O Si O O O O O O O O Hf O O Hf O O O O Hf O O Hf Hf O Hf O O O Hf O Hf O O O O O Hf O Hf O O O Hf O O Hf O O Hf Hf O O Hf O O O O Hf Hf O O O O Hf O Hf O O Hf O O O Hf O O O Hf O Hf O O Hf O O Lu Mo Mo O Mo Lu O Lu O O O O O Mo O O O O Lu O O O O O", "tags": "11100011111001000110111001011001110001011000001100101011000001110010000121212211121221122211111221212111221211112122221122111122221211222222112111111111111111111111111111", "positions_angstrom": [[1.526, 0.136, 19.241], [0.132, 9.021, 16.59], [6.369, 7.371, 9.155], [1.159, 3.825, 5.985], [6.919, 7.622, 6.001], [6.469, 1.469, 6.222], [10.449, 4.103, 9.906], [7.827, 2.912, 12.042], [10.04, 0.048, 12.988], [8.097, 10.237, 10.993], [5.381, 8.361, 9.922], [8.874, 3.632, 6.311], [10.361, 4.846, 8.486], [3.773, 1.159, 13.318], [3.841, 4.795, 5.789], [1.033, 4.197, 7.572], [7.846, 0.888, 6.9], [7.282, 0.795, 10.024], [4.59, 9.755, 10.038], [4.77, 3.497, 5.39], [6.372, 5.56, 11.604], [0.02, 0.606, 10.555], [2.086, 9.66, 13.309], [8.081, 8.376, 6.885], [1.217, 0.791, 8.222], [7.514, 4.524, 11.951], [1.856, 8.238, 7.403], [4.854, 8.401, 15.616], [0.875, 10.232, 9.414], [8.982, 2.022, 6.604], [10.392, 9.069, 8.855], [4.887, 4.898, 11.895], [0.002, 4.216, 14.944], [4.541, 3.694, 19.098], [2.26, 1.358, 7.119], [3.602, 4.779, 7.388], [3.718, 9.927, 8.612], [9.609, 9.975, 11.524], [2.317, 4.683, 5.197], [7.633, 2.289, 10.521], [3.75, 10.106, 13.153], [7.567, 8.204, 8.444], [1.594, 2.268, 5.97], [10.159, 4.002, 5.359], [4.715, 6.122, 5.467], [6.066, 3.047, 6.273], [6.738, 6.196, 10.188], [5.674, 0.476, 10.091], [0.318, 7.854, 7.878], [0.245, 6.421, 8.652], [1.962, 9.435, 10.26], [8.157, 9.908, 6.344], [2.546, 3.643, 11.972], [4.162, 3.597, 8.331], [9.372, 2.8, 12.474], [3.343, 4.799, 11.153], [7.372, 3.883, 5.749], [3.384, 2.216, 7.932], [7.768, 0.681, 8.485], [3.17, 9.232, 7.236], [5.41, 7.195, 6.477], [3.893, 4.042, 9.819], [10.16, 8.478, 11.499], [0.826, 0.05, 13.94], [5.585, 6.609, 7.992], [2.811, 0.039, 6.343], [4.055, 9.59, 11.623], [9.612, 7.793, 6.758], [8.996, 4.578, 7.633], [4.389, 8.449, 6.545], [5.712, 3.369, 7.845], [5.039, 3.818, 14.973], [4.197, 0.083, 24.375], [1.82, 3.702, 19.218], [5.67, 0.084, 22.99], [3.091, 0.106, 20.609], [2.905, 8.841, 24.747], [8.19, 7.082, 22.795], [5.36, 2.195, 17.265], [7.029, 8.828, 21.163], [0.65, 2.024, 19.307], [8.193, 3.583, 22.796], [8.705, 6.027, 14.409], [4.197, 3.584, 24.377], [6.782, 5.336, 23.281], [4.411, 0.2, 19.073], [0.587, 8.69, 19.298], [5.665, 7.085, 22.987], [0.098, 1.833, 24.798], [0.098, 8.835, 24.8], [3.213, 3.643, 20.69], [9.529, 9.0, 20.599], [8.409, 3.531, 20.629], [7.022, 1.813, 21.132], [1.795, 5.321, 21.203], [2.944, 0.084, 22.789], [5.345, 8.832, 24.803], [1.798, 8.797, 21.083], [9.449, 3.583, 24.378], [6.936, 0.066, 19.117], [1.531, 5.338, 23.276], [1.757, 1.911, 21.086], [9.822, 3.687, 19.11], [9.83, 6.969, 19.145], [1.535, 1.836, 23.274], [0.413, 7.087, 22.985], [9.836, 7.805, 15.765], [6.785, 1.834, 23.283], [4.307, 8.825, 20.672], [9.508, 1.596, 20.414], [5.669, 1.846, 19.376], [8.367, 7.15, 20.626], [5.669, 3.585, 22.99], [4.367, 5.386, 20.954], [1.534, 8.836, 23.273], [0.418, 0.085, 22.984], [0.096, 5.335, 24.8], [5.343, 5.335, 24.803], [5.923, 5.147, 17.299], [0.431, 5.315, 19.655], [9.447, 7.084, 24.377], [8.195, 0.078, 22.797], [1.833, 6.915, 19.25], [9.52, 5.316, 21.047], [4.4, 6.943, 18.896], [8.19, 0.025, 20.691], [2.942, 3.586, 22.793], [9.452, 0.082, 24.376], [8.156, 5.336, 24.751], [8.158, 1.836, 24.752], [5.601, 8.921, 19.057], [2.902, 5.34, 24.746], [5.087, 8.996, 17.082], [1.099, 6.708, 13.892], [6.783, 8.834, 23.28], [2.938, 7.093, 22.791], [0.417, 3.586, 22.985], [2.906, 1.837, 24.746], [4.194, 7.086, 24.376], [5.346, 1.834, 24.803], [3.236, 7.087, 20.708], [4.282, 1.877, 20.89], [8.156, 8.833, 24.753], [5.829, 5.375, 19.462], [9.85, 9.604, 17.848], [1.127, 1.661, 14.138], [2.906, 6.677, 17.31], [0.064, 6.167, 15.15], [0.035, 2.481, 15.474], [0.912, 5.874, 16.644], [4.864, 3.843, 16.748], [4.732, 2.923, 13.148], [6.369, 7.656, 15.371], [1.672, 7.967, 11.696], [0.468, 10.104, 15.428], [3.219, 4.474, 16.89], [3.765, 7.26, 15.534], [1.476, 8.422, 17.26], [6.651, 2.281, 12.914], [7.513, 7.328, 14.051], [6.934, 7.186, 19.19], [7.064, 5.37, 21.108], [2.662, 6.223, 11.064], [7.017, 3.577, 19.247], [0.545, 2.805, 11.33], [4.634, 9.364, 14.293], [0.677, 2.215, 17.085], [6.44, 6.802, 12.682], [8.177, 8.788, 13.597], [8.958, 1.934, 15.499]]}, "structure_after_r2SCAN": {"cell_angstrom": [10.5, 10.5, 30.0], "elements": "O Si Si Si O O O Si O O O Si Si O Si O Si Si Si O Si O O Si O O O Si Si O O O O O Si O O Si O O Si O O O O Si O O Si O O O O Si O Si O O O Si Si O O Si O O O O O O O O Hf O O Hf O O O O Hf O O Hf Hf O Hf O O O Hf O Hf O O O O O Hf O Hf O O O Hf O O Hf O O Hf Hf O O Hf O O O O Hf Hf O O O O Hf O Hf O O Hf O O O Hf O O O Hf O Hf O O Hf O O Lu Mo Mo O Mo Lu O Lu O O O O O Mo O O O O Lu O O O O O", "tags": "11100011111001000110111001011001110001011000001100101011000001110010000121212211121221122211111221212111221211112122221122111122221211222222112111111111111111111111111111", "positions_angstrom": [[1.012, 0.626, 19.114], [-0.098, 9.478, 16.401], [6.359, 7.4, 9.145], [1.159, 3.825, 5.985], [6.919, 7.622, 6.001], [6.469, 1.469, 6.222], [10.439, 4.12, 9.914], [7.686, 3.014, 12.045], [9.9, 0.197, 12.96], [8.004, 10.322, 10.984], [5.384, 8.395, 9.923], [8.874, 3.632, 6.311], [10.361, 4.846, 8.486], [3.516, 1.421, 12.845], [3.841, 4.795, 5.789], [1.033, 4.197, 7.572], [7.846, 0.888, 6.9], [7.216, 0.875, 10.001], [4.572, 9.78, 10.032], [4.77, 3.497, 5.39], [6.31, 5.691, 11.6], [-0.08, 0.661, 10.517], [1.951, 9.921, 13.256], [8.081, 8.376, 6.885], [1.217, 0.791, 8.222], [7.412, 4.644, 12.026], [1.856, 8.238, 7.403], [4.564, 8.88, 15.597], [0.816, 10.278, 9.418], [8.982, 2.022, 6.604], [10.392, 9.069, 8.855], [4.808, 5.058, 11.816], [-0.334, 4.568, 14.778], [4.033, 4.196, 18.976], [2.26, 1.358, 7.119], [3.602, 4.779, 7.388], [3.718, 9.927, 8.612], [9.509, 10.074, 11.51], [2.317, 4.683, 5.197], [7.508, 2.378, 10.522], [3.594, 10.367, 13.004], [7.567, 8.204, 8.444], [1.594, 2.268, 5.97], [10.159, 4.002, 5.359], [4.715, 6.122, 5.467], [6.066, 3.047, 6.273], [6.774, 6.25, 10.182], [5.617, 0.531, 10.057], [0.318, 7.854, 7.878], [0.245, 6.421, 8.652], [1.911, 9.557, 10.309], [8.157, 9.908, 6.344], [2.46, 3.902, 11.967], [4.162, 3.597, 8.331], [9.233, 2.902, 12.473], [3.277, 4.958, 11.057], [7.372, 3.883, 5.749], [3.384, 2.216, 7.932], [7.768, 0.681, 8.485], [3.17, 9.232, 7.236], [5.41, 7.195, 6.477], [3.835, 4.061, 9.809], [10.063, 8.58, 11.532], [0.723, 0.384, 13.833], [5.585, 6.609, 7.992], [2.811, 0.039, 6.343], [4.021, 9.61, 11.614], [9.612, 7.793, 6.758], [8.996, 4.578, 7.633], [4.389, 8.449, 6.545], [5.712, 3.369, 7.845], [4.65, 4.145, 14.901], [3.674, 0.584, 24.267], [1.325, 4.183, 19.091], [5.146, 0.585, 22.882], [2.568, 0.591, 20.503], [2.382, 9.341, 24.639], [7.667, 7.583, 22.687], [4.863, 2.628, 17.196], [6.5, 9.33, 21.018], [0.153, 2.515, 19.185], [7.67, 4.084, 22.688], [8.39, 6.417, 14.456], [3.674, 4.084, 24.269], [6.258, 5.837, 23.173], [3.919, 0.652, 19.0], [0.096, 9.152, 19.154], [5.142, 7.585, 22.879], [-0.425, 2.334, 24.69], [-0.425, 9.335, 24.692], [2.7, 4.136, 20.582], [9.011, 9.511, 20.412], [7.907, 4.02, 20.522], [6.513, 2.32, 21.028], [1.283, 5.809, 21.092], [2.421, 0.585, 22.681], [4.822, 9.333, 24.695], [1.27, 9.281, 20.952], [8.926, 4.084, 24.27], [6.458, 0.588, 19.027], [1.008, 5.838, 23.168], [1.232, 2.412, 20.964], [9.322, 4.168, 18.995], [9.344, 7.449, 19.032], [1.012, 2.336, 23.166], [-0.11, 7.587, 22.877], [9.778, 8.306, 15.392], [6.262, 2.334, 23.175], [3.787, 9.312, 20.63], [9.006, 2.087, 20.289], [5.166, 2.321, 19.285], [7.881, 7.635, 20.514], [5.146, 4.085, 22.882], [3.858, 5.874, 20.854], [1.01, 9.337, 23.165], [-0.105, 0.586, 22.876], [-0.427, 5.836, 24.692], [4.82, 5.836, 24.695], [5.418, 5.623, 17.193], [-0.069, 5.793, 19.541], [8.924, 7.585, 24.269], [7.672, 0.578, 22.689], [1.352, 7.368, 19.127], [9.014, 5.809, 20.927], [3.937, 7.461, 18.834], [7.697, 0.541, 20.603], [2.419, 4.087, 22.685], [8.929, 0.582, 24.268], [7.633, 5.837, 24.643], [7.635, 2.337, 24.644], [5.16, 9.405, 19.076], [2.379, 5.84, 24.638], [4.824, 9.471, 17.043], [0.942, 6.866, 13.727], [6.26, 9.335, 23.172], [2.415, 7.594, 22.683], [-0.106, 4.087, 22.877], [2.383, 2.337, 24.638], [3.671, 7.586, 24.268], [4.823, 2.334, 24.695], [2.721, 7.575, 20.618], [3.76, 2.371, 20.775], [7.633, 9.334, 24.645], [5.331, 5.858, 19.372], [9.464, 9.986, 17.578], [0.951, 2.02, 13.879], [2.522, 7.106, 17.222], [-0.206, 6.532, 14.977], [-0.267, 2.806, 15.23], [0.514, 6.299, 16.529], [4.394, 4.28, 16.669], [4.569, 3.149, 13.088], [6.02, 8.033, 15.3], [1.588, 8.054, 11.72], [0.385, 10.659, 15.381], [2.747, 4.918, 16.719], [3.413, 7.8, 15.475], [1.175, 8.866, 17.168], [6.488, 2.423, 12.919], [7.183, 7.685, 14.011], [6.472, 7.641, 19.087], [6.558, 5.858, 21.004], [2.639, 6.396, 10.906], [6.518, 4.068, 19.142], [0.504, 2.882, 11.432], [4.457, 9.867, 14.279], [0.271, 2.667, 16.885], [6.259, 6.985, 12.615], [7.824, 9.129, 13.483], [8.675, 2.217, 15.258]]}, "run_times": ["melt and quench of 2 cells with the learned potential PET-MAD, 64 runs (170 atoms): 2,502 to 6,261 s each on 4 vCPUs (AMD EPYC, Intel Xeon).", "r²SCAN relaxation, 128 runs (170 atoms): 121 to 1,230 s each on 16 vCPUs (AMD EPYC, Intel Xeon).", "HSE06 single point, 4 runs (170 atoms): 420 to 879 s each on 16 vCPUs (AMD EPYC)."]}